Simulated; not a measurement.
{"formula": "CrF5", "space_group": "Pbcm", "property": "phonon spectrum", "method": {"name": "harmonic phonons by finite displacements in r²SCAN+U+rVV10", "program": "The DFT code for the forces and phonopy 4.13 for the interpolation, with our own scripts for the force constants and sums", "known_error": "In our tests of r²SCAN on magnetic insulators, mostly with a U, the highest optical frequency at Γ, without any longitudinal shift, was typically 1% from the measured one and at worst 35% (17 crystals), and the entropy, which lacks the spins' part, up to 22% too low (4)."}, "notes": ["The force constants are from frozen waves at 8 distinct wavevectors, on a superlattice that is at least 11 Å across.", "The LO–TO splitting is from Born charges and ε∞ found by perturbation theory with PBEsol+U, on the crystal as relaxed in PBEsol+U, with a U of 2.8 eV on Cr, so the longitudinal modes and the highest frequency are less sure than the rest.", "The optical frequencies at Γ are without the shift of the longitudinal modes.", "The sums over the modes are given whether or not the crystal survives to each temperature, and leave out anharmonicity, thermal expansion and the spins' part.", "An instability between the calculated wavevectors could be missed, as could a weak one to a uniform strain.", "The Debye temperature is that of a Debye spectrum with the same mean frequency, and can lie far from the usual one, which rests on the sound waves.", "The dispersion's lines are in the reciprocal axes of the conventional cell, and run from Γ up to the wave that doubles the primitive cell. A point with * is interpolated, which is least sure for the lowest branches, and can make a real mode imaginary. At ζ = 0 the longitudinal modes have their shift for that direction.", "Wavevectors q are in the reciprocal axes of the conventional cell.", "The remaining notes are on the crystal's structure and ground state.", "In our tests on five chlorides and bromides, the gap in r²SCAN with a U was up to 1.5 eV too narrow. We have tested no fluoride, whose gap may be several eV too narrow.", "r²SCAN+U+rVV10 can choose the wrong magnetic order, or give one to a crystal that really has none."], "caution": "Some of these results are doubtful; see the notes after them.", "values": {"has_imaginary_modes": false, "highest_frequency_cm-1": 855, "optical_frequencies_at_gamma_cm-1": [33, 53, 57, 67, 68, 69, 73, 78, 88, 90, 100, 115, 122, 133, 137, 178, 179, 183, 183, 189, 189, 192, 202, 213, 224, 227, 230, 242, 247, 254, 260, 284, 288, 290, 293, 296, 298, 307, 313, 321, 326, 330, 332, 342, 346, 385, 388, 402, 407, 462, 464, 498, 514, 691, 695, 707, 708, 717, 725, 742, 750, 750, 762, 773, 777, 779, 802, 811, 837], "highest_longitudinal_frequency_at_gamma_cm-1": 855, "frequencies_at_zone_boundary_cm-1": {"q = (1/2, 1/2, 0)": [28, 28, 44, 44, 50, 50, 63, 63, 69, 69, 79, 79, 98, 98, 122, 122, 128, 128, 176, 176, 183, 183, 194, 194, 196, 196, 221, 221, 226, 226, 246, 246, 256, 256, 288, 288, 294, 294, 295, 295, 311, 311, 327, 327, 330, 330, 345, 345, 387, 387, 406, 406, 463, 463, 512, 512, 692, 692, 709, 709, 728, 728, 749, 749, 754, 754, 773, 773, 798, 798, 842, 842], "q = (0, 1/2, 0)": [32, 32, 44, 44, 49, 49, 64, 64, 72, 72, 77, 77, 96, 96, 118, 118, 131, 131, 178, 178, 186, 186, 192, 192, 194, 194, 220, 220, 228, 228, 246, 246, 256, 256, 287, 287, 294, 294, 294, 294, 312, 312, 327, 327, 334, 334, 346, 346, 387, 387, 405, 405, 463, 463, 523, 523, 691, 691, 709, 709, 728, 728, 750, 750, 761, 761, 771, 771, 817, 817, 820, 820], "q = (1/2, 0, 0)": [37, 37, 41, 41, 46, 50, 60, 61, 64, 68, 78, 80, 94, 96, 125, 125, 129, 130, 178, 180, 184, 188, 188, 189, 194, 195, 218, 220, 229, 232, 244, 244, 255, 259, 285, 290, 291, 294, 297, 298, 308, 311, 320, 323, 333, 333, 343, 347, 386, 388, 402, 413, 462, 464, 502, 509, 693, 693, 705, 709, 718, 724, 738, 753, 754, 759, 777, 778, 790, 804, 846, 850], "q = (0, 0, 1/2)": [44, 44, 55, 55, 58, 58, 60, 60, 80, 80, 89, 89, 127, 127, 130, 130, 146, 146, 153, 153, 173, 173, 174, 174, 212, 212, 220, 220, 246, 246, 249, 249, 267, 267, 276, 276, 290, 290, 291, 291, 304, 304, 317, 317, 349, 349, 352, 352, 393, 393, 396, 396, 487, 487, 502, 502, 698, 698, 699, 699, 742, 742, 746, 746, 764, 764, 786, 786, 802, 802, 806, 806], "q = (1/2, 0, 1/2)": [47, 47, 47, 47, 55, 55, 69, 69, 79, 79, 88, 88, 129, 129, 129, 129, 149, 149, 153, 153, 170, 170, 174, 174, 212, 212, 220, 220, 247, 247, 248, 248, 264, 264, 278, 278, 291, 291, 291, 291, 307, 307, 310, 310, 347, 347, 354, 354, 393, 393, 397, 397, 492, 492, 495, 495, 697, 697, 700, 700, 736, 736, 742, 742, 758, 758, 776, 776, 810, 810, 818, 818], "q = (0, 1/2, 1/2)": [49, 49, 49, 49, 61, 61, 61, 61, 85, 85, 85, 85, 127, 127, 127, 127, 151, 151, 151, 151, 172, 172, 172, 172, 215, 215, 215, 215, 247, 247, 247, 247, 271, 271, 271, 271, 290, 290, 290, 290, 307, 307, 307, 307, 352, 352, 352, 352, 394, 394, 394, 394, 492, 492, 492, 492, 699, 699, 699, 699, 732, 732, 732, 732, 780, 780, 780, 780, 805, 805, 805, 805], "q = (1/2, 1/2, 1/2)": [51, 51, 51, 51, 61, 61, 61, 61, 85, 85, 85, 85, 126, 126, 126, 126, 150, 150, 150, 150, 173, 173, 173, 173, 216, 216, 216, 216, 247, 247, 247, 247, 270, 270, 270, 270, 291, 291, 291, 291, 308, 308, 308, 308, 351, 351, 351, 351, 395, 395, 395, 395, 492, 492, 492, 492, 699, 699, 699, 699, 731, 731, 731, 731, 766, 766, 766, 766, 817, 817, 817, 817]}, "dispersion_cm-1": {"(ζ, 0, 0)": {"ζ = 0": [0, 0, 0, 33, 53, 57, 67, 68, 69, 73, 78, 88, 90, 100, 115, 122, 133, 137, 178, 179, 183, 183, 189, 189, 192, 202, 213, 224, 227, 230, 242, 247, 254, 260, 284, 290, 293, 296, 296, 298, 307, 313, 321, 326, 330, 332, 342, 347, 385, 388, 402, 411, 462, 464, 498, 514, 691, 696, 707, 708, 717, 725, 742, 750, 750, 762, 773, 779, 796, 802, 837, 855], "ζ = 1/4*": [22, 23, 28, 36, 50, 57, 64, 64, 70, 71, 74, 85, 92, 99, 119, 123, 132, 134, 178, 179, 184, 185, 188, 189, 194, 198, 216, 221, 230, 230, 243, 246, 254, 260, 284, 290, 292, 295, 297, 297, 307, 312, 320, 324, 332, 332, 343, 347, 386, 388, 402, 412, 462, 464, 499, 512, 692, 695, 706, 708, 717, 724, 739, 752, 753, 761, 775, 778, 794, 803, 841, 854], "ζ = 1/2": [37, 37, 41, 41, 46, 50, 60, 61, 64, 68, 78, 80, 94, 96, 125, 125, 129, 130, 178, 180, 184, 188, 188, 189, 194, 195, 218, 220, 229, 232, 244, 244, 255, 259, 285, 290, 291, 294, 297, 298, 308, 311, 320, 323, 333, 333, 343, 347, 386, 388, 402, 413, 462, 464, 502, 509, 693, 693, 705, 709, 718, 724, 738, 753, 754, 759, 777, 778, 790, 804, 846, 850]}, "(0, ζ, 0)": {"ζ = 0": [0, 0, 0, 33, 53, 57, 67, 68, 69, 73, 78, 88, 90, 100, 115, 122, 133, 137, 178, 179, 183, 183, 189, 189, 192, 202, 213, 224, 230, 233, 242, 247, 254, 260, 286, 288, 290, 293, 296, 298, 307, 315, 326, 330, 332, 340, 342, 346, 385, 388, 402, 407, 462, 464, 514, 530, 691, 695, 707, 710, 717, 725, 750, 750, 762, 762, 773, 777, 802, 811, 822, 837], "ζ = 1/4*": [21, 24, 27, 33, 55, 56, 62, 67, 73, 73, 74, 84, 92, 99, 116, 121, 132, 135, 178, 179, 184, 186, 189, 190, 193, 200, 215, 225, 227, 231, 244, 247, 254, 259, 286, 287, 291, 293, 295, 297, 308, 314, 326, 329, 332, 337, 345, 347, 386, 388, 403, 407, 462, 464, 517, 528, 691, 693, 708, 709, 721, 728, 748, 754, 758, 762, 772, 774, 807, 813, 821, 832], "ζ = 1/2": [32, 32, 44, 44, 49, 49, 64, 64, 72, 72, 77, 77, 96, 96, 118, 118, 131, 131, 178, 178, 186, 186, 192, 192, 194, 194, 220, 220, 228, 228, 246, 246, 256, 256, 287, 287, 294, 294, 294, 294, 312, 312, 327, 327, 334, 334, 346, 346, 387, 387, 405, 405, 463, 463, 523, 523, 691, 691, 709, 709, 728, 728, 750, 750, 761, 761, 771, 771, 817, 817, 820, 820]}, "(0, 0, ζ)": {"ζ = 0": [0, 0, 0, 33, 53, 57, 67, 68, 69, 73, 78, 88, 90, 100, 121, 122, 133, 137, 178, 179, 183, 189, 189, 192, 202, 207, 213, 224, 227, 230, 247, 254, 254, 260, 284, 288, 293, 296, 298, 307, 313, 321, 326, 329, 330, 332, 342, 346, 385, 388, 402, 407, 464, 498, 514, 516, 691, 695, 707, 708, 725, 742, 750, 750, 762, 773, 777, 779, 801, 802, 811, 837], "ζ = 1/4*": [30, 35, 42, 47, 50, 56, 64, 73, 75, 81, 87, 91, 93, 99, 130, 131, 134, 138, 167, 171, 178, 179, 183, 190, 208, 209, 214, 224, 236, 241, 249, 251, 255, 261, 285, 288, 289, 294, 301, 301, 301, 305, 314, 323, 342, 346, 346, 350, 388, 389, 399, 404, 471, 498, 505, 511, 693, 695, 704, 705, 737, 739, 739, 763, 763, 770, 772, 787, 797, 802, 805, 827], "ζ = 1/2": [44, 44, 55, 55, 58, 58, 60, 60, 80, 80, 89, 89, 127, 127, 130, 130, 146, 146, 153, 153, 173, 173, 174, 174, 212, 212, 220, 220, 246, 246, 249, 249, 267, 267, 276, 276, 290, 290, 291, 291, 304, 304, 317, 317, 349, 349, 352, 352, 393, 393, 396, 396, 487, 487, 502, 502, 698, 698, 699, 699, 742, 742, 746, 746, 764, 764, 786, 786, 802, 802, 806, 806]}}, "density_of_states": {"bin_width_cm-1": 50, "percent_of_modes": [5, 13, 7, 9, 10, 11, 10, 5, 2, 3, 2, 0, 0, 3, 8, 7, 5, 0]}, "mean_frequency_cm-1": 345, "mean_frequency_by_element_cm-1": {"Cr": 398, "F": 335}, "debye_temperature_of_the_mean_frequency_K": 663, "widest_gap_cm-1": 161, "branch_groups": [{"branches": 48, "range_cm-1": [0, 354], "kinetic_energy_percent": {"F": 84, "Cr": 16}}, {"branches": 4, "range_cm-1": [385, 413], "kinetic_energy_percent": {"F": 95}}, {"branches": 4, "range_cm-1": [462, 530], "kinetic_energy_percent": {"F": 99}}, {"branches": 4, "range_cm-1": [691, 709], "kinetic_energy_percent": {"F": 97}}, {"branches": 12, "range_cm-1": [717, 855], "kinetic_energy_percent": {"F": 67, "Cr": 33}}], "zero_point_energy_meV_per_atom": 64.2, "vibrational_free_energy_meV_per_atom": {"50 K": 64, "100 K": 61, "200 K": 48, "298 K": 28, "600 K": -72, "1000 K": -258}, "vibrational_entropy_J_per_K_mol_atoms": {"50 K": 3.0, "100 K": 7.8, "200 K": 16.6, "298 K": 23.6, "600 K": 38.5, "1000 K": 50.6}, "isochoric_heat_capacity_J_per_K_mol_atoms": {"50 K": 4.6, "100 K": 9.6, "200 K": 15.8, "298 K": 19.2, "600 K": 23.0, "1000 K": 24.2}, "isochoric_specific_heat_at_298_K_J_per_g_K": 0.784, "mean_on_site_force_constant_N_per_m": {"Cr": 743, "F": 188}, "rms_displacement_along_one_axis_at_298_K_Å": {"Cr": 0.128, "F": 0.168}, "rms_displacement_along_one_axis_at_0_K_Å": {"Cr": 0.047, "F": 0.072}, "rms_displacement_by_axis_at_298_K_Å": {"Cr": {"a": 0.14, "b": 0.126, "c": 0.117}, "F": {"a": 0.178, "b": 0.173, "c": 0.152}}}, "structure": {"cell": {"a": 7.477, "b": 7.506, "c": 5.501}, "sites": [["Cr", "4d", 0.2409, 0.0885, 0.25], ["F", "4c", 0.1511, 0.25, 0], ["F", "4d", 0.0245, 0.0216, 0.25], ["F", "4d", 0.4194, 0.2278, 0.25], ["F", "8e", 0.3141, 0.5507, 0.5254]], "relaxed_in": "r²SCAN+U+rVV10 (U = 1 eV on Cr)", "starting_structure": "a calculated one from the Materials Project"}, "ground_state": {"method": "r²SCAN+U+rVV10", "program": "dft", "energy_above_hull_meV_per_atom": 0, "magnetic_order": "antiferromagnetic"}, "notes_on_the_results": {"notes": ["The zone's boundary is listed only where a wave doubles the cell. The softest mode there has 66% of its kinetic energy on F and 34% on Cr. F moves furthest.", "The displacements are rough, since they rest on long waves that slide layers, chains or molecules past one another.", "The forces are those of its calculated antiferromagnetic order at 0 K."]}, "run_times": {"this_property": ["r²SCAN+U+rVV10 single point, 95 runs (spin-polarised): from 37 s (24 atoms, 96 k-points) to 4.7 min (48 atoms, 48 k-points) on 16 vCPUs, summing to 2.9 h.", "PBEsol+U single point, 4 runs (24 atoms, spin-polarised): from 16 s (16 k-points, light settings) to 25 s (36 k-points) on 4 vCPUs (AMD EPYC), summing to 83 s.", "PBEsol+U search for the lowest filling of the orbitals, 2 runs (24 atoms, spin-polarised, light settings): 13 s (8 k-points) and 95 s (12 k-points) on 4 vCPUs (AMD EPYC).", "PBEsol+U relaxation, 3 runs (24 atoms, spin-polarised): from 19 s (54 k-points, 2 steps) to 78 s (72 k-points, 17 steps) on 16 vCPUs (AMD EPYC), summing to 2.0 min.", "PBEsol+U single point with band energies, 2 runs (24 atoms, 90 k-points, spin-polarised): 22 s (bands at 8 k-points) and 34 s (bands at 37 k-points) on 16 vCPUs (AMD EPYC).", "PBEsol+U DFPT permittivity and Born charges with their ground state (24 atoms, 54 k-points, 96-point k-mesh for the field's response in a reduced basis, spin-polarised): 5.9 min on 16 vCPUs (AMD EPYC).", "phonopy, phonon spectrum and thermal properties from given force constants (24 atoms): 5 s on 4 vCPUs (AMD EPYC).", "phonopy, phonon density of states from given force constants (24 atoms): 2 s on 4 vCPUs (AMD EPYC).", "phonopy, phonon dispersion from given force constants (24 atoms): 2 s on 4 vCPUs (AMD EPYC).", "Together these used 49 vCPU-hours."]}}